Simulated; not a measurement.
{"step": "Ti(N(CH3)2)3(Cp)* → Ti(N(CH3)2)2(Cp)* + N(CH3)2*", "abbreviations": {"Cp": "cyclopentadienyl, C5H5"}, "face": "γ-TiAl(110)", "about": "Part of a network of reactions for the thermal atomic layer deposition of TiAl on itself. The slab was cut from the crystal at rev-vdW-DF2's lattice (a = 2.808, c = 4.064 Å), and is 8.4 Å thick, with its lowest 57% of atoms held and Al outermost. Its indices are those of the usual four-atom cell, whose a is √2 times that one. In rev-vdW-DF2 it had the lowest surface energy, by only 1 to 3%, of 8 endings of 5 low-index faces that aren't polar, each in its smallest cell, at chemical potentials midway between those of the film's equilibria with its two neighbouring solids. In rev-vdW-DF2's tests of this slab with Cl, CO and an adatom, a finer k-mesh than the energies' moved an energy of adsorption by up to 0.02 eV (1.3%), a wider cell (where the site was the same) by 0.02 eV (1.4%), and more held layers by 0.09 eV (6.0%), where the percentages are of those energies' mean size. The film is taken to be this form of the crystal, though it may grow in another, or be amorphous. The clean slab has no moment in rev-vdW-DF2, but r²SCAN+rVV10 has a magnetic state that is 5 meV an atom lower, which isn't used.", "method": "Plane-wave PAW DFT in our DFT code. rev-vdW-DF2 made the structures and vibrations, from starts that learned potentials proposed, and r²SCAN+rVV10, optB88-vdW and RPBE are single points on those structures. optB88-vdW is close kin to rev-vdW-DF2, so their agreement shows little, and RPBE has no dispersion, so it binds large fragments too weakly. A star marks what is adsorbed. Each fragment is alone in its cell on a clean face, where a film that grows is crowded and rough. Energies are electronic, with no zero-point energy unless they say so. The slab is Al64Ti48, with its lowest 64 atoms held, in a cell of 1.83 nm² by 30 Å, with a dipole correction. Its k-mesh is 2×2 shifted for structures and 2×2 shifted for energies, which are extrapolated from a Gaussian smearing of 0.2 eV. Each energy had a search for lower electronic states. rev-vdW-DF2's also tested for a magnet, and the other methods have spin only where it found one. Wavenumbers are with the slab held still, so by the reduced mass the stretch of a bond to one of its atoms is too low, by up to about half where that atom is much the lighter. Reactants and products are each at their lowest found, and apart, from runs that aren't among those timed here. For a metal complex that any cycle doses, a whole silane, H2, O2, O3 and N2O, that is only among the forms in which it lands from the gas. Free molecules and solids were relaxed in rev-vdW-DF2 too, in cells and meshes of their own, and each method has one cutoff for them and the slab. Atoms count as bonded within 1.22 times the sum of their covalent radii plus 0.1 Å, and hollows of different stacking aren't told apart.", "search": "The learned potential PET-MAD began 18 scans and 40 guesses with the bonds half made, and refined the lowest, which it also tried at 24 other places. Another learned potential climbed from 32 copies of the lowest tops. DFT tried 3 of the lowest paths, and a lower one may exist. Moves between sites and conformers are taken to be faster than the step. One calculator jumped between all these structures, which is the likely cause of any warning on its trajectory's energy.", "known_errors": ["Against 15 barriers of small molecules on Ru, Rh, Ir and NiAl, derived from measurements (three are those of functionals that match molecular beams, one of them RPBE), the mean absolute error was 0.41 eV (46% of the mean size) in rev-vdW-DF2, 0.50 (55%) in r²SCAN+rVV10, 0.35 (39%) in optB88-vdW and 0.16 (18%) in RPBE. On average rev-vdW-DF2 put the 7 from the gas 0.56 eV (77%) too low, the 5 splittings on the surface 0.29 eV (31%) too low and the 3 recombinations 0.28 eV (22%) too high. In rev-vdW-DF2, 29 differences between them of over 0.2 eV (0.87 on average) were 58% off, and 86% had the right sign. So rev-vdW-DF2 missed our pass mark (0.2 eV and 25%, with differences under 50% off and 85% right in sign). RPBE met it. Trends between faces are barely tested. No measured case had a halogen, a precursor or a large ligand, or was on Mo or a silicide.", "In all 26 whole reactions that were checked against tabulated enthalpies (of metal halides, carbonyls and RuO₄), all four methods put the way from the gaseous precursor to the film too far uphill, by a mean 1.6 to 1.9 eV a molecule (47% to 57% of the mean size). Their spread doesn't show this error, and how it's shared among the steps is unknown.", "A random 162 steps were searched again on PET-MAD alone, about three times as hard and from another seed. In rev-vdW-DF2 its top was over 0.1 eV lower (about 14% of a typical barrier) in 24, and that much higher in 11. Only 10 of the lower ones were converged saddles that lead to the products, and those were at most 0.5 eV lower.", "As a test of the program alone, VASP made r²SCAN+rVV10 single points on the same structures for 1099 steps of smaller fragments without spin. Its barriers differed from our DFT code's by a mean 0.004 eV (0.6% of their mean size), and by at most 0.03."], "outcome": "The top is a saddle that was converged on DFT's forces, with a negative curvature along its mode. DFT relaxations from its two sides gave the structures before and after it. Those could stop at 0.05 eV/Å, so either may be a shelf and no true minimum.", "top_above_the_reactants_eV": {"rev-vdW-DF2": 0.69, "r²SCAN+rVV10": 0.74, "optB88-vdW": 0.68, "RPBE": 0.9, "range": "0.22 eV, 29% of their mean size (0.06 eV without RPBE)"}, "top_above_the_free_molecule_eV": {"rev-vdW-DF2": -0.36, "r²SCAN+rVV10": -0.4, "optB88-vdW": -0.51, "RPBE": 1.44, "range": "1.95 eV, 288% of their mean size (0.15 eV without RPBE)", "signs": "differ, but only by RPBE's"}, "reaction_energy_eV": {"rev-vdW-DF2": -1.6, "r²SCAN+rVV10": -1.65, "optB88-vdW": -1.52, "RPBE": -1.05, "range": "0.60 eV, 41% of their mean size (0.13 eV without RPBE)", "signs": "agree"}, "rates": {"about": "By transition-state theory, at kT/h over the highest in free energy of the top and the two sides, with no tunnelling, diffusion or count of equivalent paths. Where two fragments meet, a constant is per site, and is to be multiplied by both coverages. The adsorbate's atoms vibrate harmonically on a rigid slab, with imaginary modes and those under 50 cm⁻¹ raised to that, which understates the entropy of what is loosely bound.", "°C": [200, 300, 400], "forward": {"rev-vdW-DF2_zero_point_change_to_the_top_eV": 0.03, "rev-vdW-DF2_prefactor_over_the_top_at_300_°C_per_s": "2.7e+11", "log10_rate_constant_per_s": {"rev-vdW-DF2": [3.8, 5.1, 6.0], "r²SCAN+rVV10": [3.3, 4.7, 5.7], "optB88-vdW": [3.9, 5.2, 6.1], "RPBE": [1.5, 3.2, 4.4], "range": [2.4, 2.0, 1.7], "range_without_RPBE": [0.6, 0.5, 0.4]}}, "backward": {"rev-vdW-DF2_zero_point_change_to_the_top_eV": 0.0, "rev-vdW-DF2_prefactor_over_the_top_at_300_°C_per_s": "7.2e+12", "log10_rate_constant_per_s": {"rev-vdW-DF2": [-11.5, -7.3, -4.3], "r²SCAN+rVV10": [-12.6, -8.2, -5.1], "optB88-vdW": [-10.5, -6.5, -3.6], "RPBE": [-8.0, -4.3, -1.8], "range": [4.6, 3.9, 3.3], "range_without_RPBE": [2.1, 1.7, 1.5]}}, "from_the_gas": {"about": "Of an ideal gas that is trapped at every collision, and then either leaves or takes this step, on 15 sites a nm².", "collisions_per_site_and_s_at_10_Pa": [5200.0, 4700.0, 4300.0], "log10_chance_per_collision": {"rev-vdW-DF2": [-6.2, -6.7, -7.0], "r²SCAN+rVV10": [-5.8, -6.3, -6.7], "optB88-vdW": [-4.7, -5.4, -5.9], "RPBE": [-25.5, -22.5, -20.5], "range": [20.8, 17.1, 14.6], "range_without_RPBE": [1.5, 1.3, 1.1]}}}, "in_rev-vdW-DF2": {"apart": {"Ti(N(CH3)2)3(Cp)*": "N to 1 Al", "Ti(N(CH3)2)2(Cp)*": "Ti to 4 Al and 1 Ti; N to 1 Al (×2)", "N(CH3)2*": "N to 2 Al"}, "along_the_path": {"before": {"eV_against_the_top_on_the_structures_mesh": -0.04, "parting_Ti1–N15_Å": 2.41, "bonded": "N to 1 Al (×2)"}, "top": {"eV_against_the_top_on_the_structures_mesh": 0.0, "parting_Ti1–N15_Å": 2.91, "bonded": "N to 1 Al (×2)"}, "after": {"eV_against_the_top_on_the_structures_mesh": -0.23, "parting_Ti1–N15_Å": 4.19, "bonded": "Ti to 1 Al; N to 1 Al (×2)"}}, "at_the_top": {"bonds_to_the_slab_Å": {"N15–Al(s)": [1.94], "N24–Al(s)": [2.01]}, "own_bonds_Å": {"Ti1–N6": 1.94, "C2–N6": 1.46, "N6–C7": 1.45, "C11–N15": 1.47, "N15–C16": 1.47, "Ti1–N24": 2.27, "C20–N24": 1.48, "N24–C25": 1.48, "Ti1–C29": 2.41, "Ti1–C31": 2.43, "C29–C31": 1.41, "Ti1–C33": 2.42, "C31–C33": 1.41, "Ti1–C35": 2.42, "C33–C35": 1.42, "Ti1–C37": 2.41, "C29–C37": 1.42, "C35–C37": 1.42}, "bader_charge_e": -0.84, "bader_charges_e": {"Ti1": 1.67, "C2": 0.34, "N6": -1.07, "C7": 0.32, "C11": 0.3, "N15": -1.32, "C16": 0.31, "C20": 0.29, "N24": -1.33, "C25": 0.29, "C29": -0.14, "C31": -0.12, "C33": -0.13, "C35": -0.16, "C37": -0.18}, "work_function_eV": {"clean": 4.27, "with_it": 3.38}, "moment_of_the_cell_μB": 0.26, "largest_move_of_a_slab_atom_Å": 0.33, "wavenumbers_cm-1": "42i 52 52 61 76 77 85 97 121 144 144 149 198 216 222 223 234 240 243 253 265 268 284 303 336 340 354 383 384 392 405 432 439 486 499 553 584 585 779 804 813 826 836 879 886 893 906 926 1005 1015 1018 1022 1025 1041 1060 1063 1066 1072 1087 1090 1093 1119 1120 1123 1142 1192 1192 1206 1255 1362 1370 1373 1375 1380 1386 1399 1401 1404 1413 1423 1431 1435 1436 1438 1440 1442 1446 1453 1455 1455 1465 2823 2842 2846 2862 2875 2885 2894 2900 2913 2919 2928 2936 2944 2983 3011 3024 3027 3030 3089 3100 3166 3179 3205", "structure_Å": "Ti1 0.00 0.00 2.88; C2 1.79 -0.39 5.39; H3 2.74 -0.96 5.47; H4 0.99 -1.04 5.76; H5 1.89 0.48 6.07; N6 1.57 0.03 4.01; C7 2.85 0.41 3.44; H8 2.74 0.71 2.38; H9 3.57 -0.43 3.46; H10 3.32 1.26 3.98; C11 -0.56 3.75 2.78; H12 -1.59 3.44 2.54; H13 -0.47 3.87 3.87; H14 -0.40 4.77 2.35; N15 0.43 2.81 2.25; C16 1.72 3.27 2.78; H17 2.57 2.79 2.28; H18 1.85 4.36 2.62; H19 1.79 3.08 3.87; C20 -0.51 -3.25 2.71; H21 -1.55 -3.05 2.42; H22 -0.21 -4.20 2.22; H23 -0.45 -3.41 3.80; N24 0.40 -2.16 2.29; C25 1.74 -2.57 2.76; H26 2.52 -1.92 2.35; H27 1.79 -2.58 3.86; H28 1.96 -3.61 2.42; C29 -1.66 -1.00 4.33; H30 -1.56 -2.02 4.67; C31 -1.19 0.15 5.00; H32 -0.66 0.17 5.94; C33 -1.53 1.28 4.24; H34 -1.30 2.30 4.51; C35 -2.25 0.85 3.10; H36 -2.66 1.49 2.31; C37 -2.33 -0.56 3.15; H38 -2.86 -1.20 2.44; Al(s) 0.38 2.68 0.32; Al(s) 0.34 -2.09 0.28"}}, "notes": ["Ti(N(CH3)2)3(Cp)* is taken as it lands from the gas, with no full bond from its Ti to the slab. A form with one may be much lower, and may be the one in which it lands on another face.", "Whatever has over nine atoms other than H is in a wider cell than the rest. Each energy is taken against its own cell's clean slab.", "In RPBE the reactant lies above the free molecule at this structure, so that method's rates here mean little."], "doubts": ["Some of these results are doubtful; see the notes after them."], "notes_on_the_results": {"doubts": ["The top has a moment, but r²SCAN+rVV10 would make the whole slab a magnet. So that method ran without spin, and its energy includes rev-vdW-DF2's change with spin, of -0.01 eV.", "The top has a moment in RPBE that differs from rev-vdW-DF2's by over 2 μB, so that energy may include the slab's own magnetism."]}, "run_times": ["a search for a fragment's poses with the learned potential PET-MAD (150 atoms): 1,693 s on 16 vCPUs (AMD EPYC).", "a search for a step's saddles with the learned potential PET-MAD (150 atoms): 2,431 s on 16 vCPUs (AMD EPYC).", "rev-vdW-DF2 search for a saddle and its ends in our DFT code, with the learned potential PET-MAD choosing the steps, 2 runs (150 atoms): 3,942 to 7,896 s each on 16 vCPUs (AMD EPYC, Intel Xeon).", "rev-vdW-DF2 relaxation of a slab in our DFT code (112 atoms): 58 s on 16 vCPUs (AMD EPYC).", "rev-vdW-DF2 single point on a slab in our DFT code, with a search for lower electronic states, 4 runs (112 to 150 atoms): 33 to 719 s each on 16 vCPUs (AMD EPYC, Intel Xeon).", "r²SCAN+rVV10 single point on a slab in our DFT code, with a search for lower electronic states, 2 runs (112 to 150 atoms): 129 to 211 s each on 16 vCPUs (AMD EPYC).", "optB88-vdW single point on a slab in our DFT code, with a search for lower electronic states, 2 runs (112 to 150 atoms): 51 to 2,637 s each on 16 vCPUs (AMD EPYC, Intel Xeon).", "RPBE single point on a slab in our DFT code, with a search for lower electronic states, 2 runs (112 to 150 atoms): 94 to 1,309 s each on 16 vCPUs (AMD EPYC, Intel Xeon).", "searches for saddles and their ends with a learned potential, and not DFT (150 atoms): 13 s on one shared H100.", "rev-vdW-DF2 force constants of an adsorbate by finite differences in our DFT code, 7 runs (150 atoms): 1,580 to 6,570 s each on 16 vCPUs (AMD EPYC, Intel Xeon)."]}